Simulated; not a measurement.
{"formula": "NiPdCu4", "space_group": "P4/mmm", "property": "relaxed structure and formation energy", "method": {"name": "r²SCAN", "program": "dft", "known_error": "On alloys and other crystals with few anions or none in our tests, it missed measured formation enthalpies by 0.05 eV per atom and volumes by 1.5% on average. Its competing phases and elements may have used any of our builds. Put on one zero, their energies agreed within 0.13 meV per atom in nine of ten, but about one magnetic run in fifty ended in another state."}, "notes": ["DFT took every step of the relaxation. No distortion of lower symmetry was looked for, except any that an order of spins or orbitals brings, so the crystal may be unstable against one.", "The hull is built from a list of measured and predicted phases of these elements, in the same method. Most of those were relaxed by a learned potential and then loosely by DFT, which in a few left the potential's cell as it was.", "In our tests the cohesive energies of 22 transition metals missed by 0.4 eV per atom on average, and a compound carries its elements' errors in proportion.", "The states at the Fermi level are averaged over about 0.1 eV.", "A label such as Cu1 counts that element's sites, in the structure's order.", "The formation energy is relative to ferromagnetic fcc Ni, fcc Pd (ferromagnetic in r²SCAN, unlike the real metal; the moments lower that metal by about 10 meV per Pd atom) and fcc Cu.", "Our list of phases has no other structure of this formula, so none was compared."], "caution": "Some of these results are doubtful; see the notes after them.", "structure": {"cell": {"a": 2.843, "c": 8.797}, "sites": [["Ni", "1a", 0, 0, 0], ["Pd", "1d", 0.5, 0.5, 0.5], ["Cu", "2g", 0, 0, 0.3137], ["Cu", "2h", 0.5, 0.5, 0.1551]], "relaxed_in": "r²SCAN", "before_relaxation": {"source": "a calculated one from the Alexandria database", "space_group": "P4/mmm", "cell": {"a": 2.844, "c": 9.152}, "sites": [["Ni", "1a", 0, 0, 0], ["Pd", "1d", 0.5, 0.5, 0.5], ["Cu", "2g", 0, 0, 0.3151], ["Cu", "2h", 0.5, 0.5, 0.1554]]}}, "values": {"formation_energy_eV_per_atom": -0.008, "energy_above_hull_meV_per_atom": 60, "cohesive_energy_eV_per_atom": 4.06, "band_gap_eV": 0.0, "states_at_fermi_level_per_eV_per_atom": 0.35, "unenhanced_sommerfeld_coefficient_mJ_per_K2_per_mol_of_atoms": 0.82, "density_g_per_cm3": 9.79, "volume_Å3_per_atom": 11.85, "magnetic_order": "none", "dimensions_of_bonding": 3, "is_polar": false, "nearest_neighbours_Å": {"Ni–Cu": 2.43, "Cu–Cu": 2.45, "Pd–Cu": 2.59}, "neighbours": {"Ni": "10 Cu (8 at 2.43 and 2 at 2.76 Å) and 4 Ni at 2.84 Å", "Pd": "8 Cu at 2.59 Å and 4 Pd at 2.84 Å", "Cu1": "8 Cu (4 at 2.45 and 4 at 2.84 Å), 4 Pd at 2.59 Å and 1 Ni at 2.76 Å", "Cu2": "4 Ni at 2.43 Å and 9 Cu (4 at 2.45, 1 at 2.73 and 4 at 2.84 Å)"}, "lowest_mixture_of_other_formulas": [{"formula": "PdCu3", "space_group": "P4/mmm", "share_of_atoms": 0.667, "formation_energy_eV_per_atom": -0.102, "structure_is_from": "the Materials Project"}, {"formula": "Cu", "share_of_atoms": 0.167}, {"formula": "Ni", "share_of_atoms": 0.167}], "energy_above_that_mixture_meV_per_atom": 60}, "notes_on_the_results": {"notes": ["Started from a learned potential's guess instead, DFT relaxes the crystal into another form, which isn't clearly lower.", "No lower state came from starting with parallel or opposed spins."]}, "run_times": {"relaxation_and_ground_state": ["The learned potential PET-OMat, first guess at the structure, which DFT may not use (6 atoms): 9 s on 4 vCPUs (AMD EPYC).", "r²SCAN single point, 25 runs: from 6 s (6 atoms, 432 k-points, light settings) to 42 s (12 atoms, 256 k-points, spin-polarised, light settings) on 4 vCPUs (AMD EPYC), summing to 6.8 min.", "r²SCAN relaxation, 4 runs (6 atoms): from 11 s (512 k-points, spin-polarised, 6 steps) to 18 s (1,200 k-points, spin-polarised, 6 steps) on 16 vCPUs (AMD EPYC), summing to 53 s.", "r²SCAN relaxation, 2 runs (6 atoms): 9 s (196 k-points, 5 steps) and 14 s (588 k-points, 8 steps) on 4 vCPUs (AMD EPYC).", "r²SCAN single point with band energies (6 atoms, 588 k-points, bands at 288 k-points): 18 s on 4 vCPUs (AMD EPYC).", "Together these used 45 vCPU-minutes."]}}